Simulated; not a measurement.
{"step": "Al(CH3)2Cl* → Al(CH3)2* + Cl*", "covered_by": "I*, 10 in the cell, or 6.8 a nm²", "face": "θ-CuAl₂(001)", "about": "Part of a network of reactions for the thermal atomic layer deposition of CuAl2 on itself. The slab was cut from the crystal at rev-vdW-DF2's lattice (a = 6.044, c = 4.870 Å), and is 7.1 Å thick, with its lowest 55% of atoms held and Al outermost. In rev-vdW-DF2 it had the lowest surface energy of 29 endings of 9 low-index faces that aren't polar, each in its smallest cell, at chemical potentials midway between those of the film's equilibria with its two neighbouring solids. In rev-vdW-DF2's tests of this slab with Cl, CO and an adatom, a finer k-mesh than the energies' moved an energy of adsorption by up to 0.07 eV (5.8%), a wider cell (where the site was the same) by 0.02 eV (1.8%), and more held layers by 0.10 eV (8.0%), where the percentages are of those energies' mean size. The film is taken to be this form of the crystal, though it may grow in another, or be amorphous.", "method": "Plane-wave PAW DFT in our DFT code. rev-vdW-DF2 made the structures and vibrations, from starts that learned potentials proposed, and r²SCAN+rVV10, optB88-vdW and RPBE are single points on those structures. optB88-vdW is close kin to rev-vdW-DF2, so their agreement shows little. RPBE has no dispersion, so it binds large fragments too weakly, to the slab and to each other. A star marks what is adsorbed. Energies are electronic, with no zero-point energy unless they say so. PET-MAD ran with D3 dispersion. The slab is Al64Cu24, with its lowest 48 atoms held, in a cell of 1.46 nm² by 27.5 Å, with a dipole correction. Its k-mesh is 3×3 for structures and 3×3 for energies, which are extrapolated from a Gaussian smearing of 0.2 eV. Each energy had a search for lower electronic states. rev-vdW-DF2's also tested for a magnet, and the other methods have spin only where it found one. In a bond or a structure the slab's atoms are marked (s) and the layer's (l), and z is from the slab's highest atom under the layer alone. Atoms count as bonded within 1.22 times the sum of their covalent radii plus 0.1 Å, and hollows of different stacking aren't told apart. Wavenumbers are with the slab held still, so by the reduced mass the stretch of a bond to one of its atoms is too low, by up to about half where that atom is much the lighter. The layer is held still too, so the stretch of a heavy atom's bond to one of its light atoms can be several times too low. The layer's copies are spectators, and whatever the equation names is added to them. Every structure has that same count, which stay whole on the slab but are arranged anew, and its energy is taken against the layer alone, as its own search arranged it, which needn't be the lowest way. What is added can squeeze the spectators into the rest of a small cell, which can cost more than on a wide face at this coverage. Only a metal atom that is added, bare or in a complex, may bond to spectators, and not if one of its ligands is their like. Any other bond to one counts as another species, and so as another step. Whether such a layer would form, or last at a process's temperature, isn't tested here. Each reactant and product is at its lowest found, in a cell of its own with the whole layer. But Al(CH3)2Cl* was sought by landing the free molecule, so a lower form may lie behind a barrier. A path may pass through such a form, and the values still count from the given one.", "the_layer_alone_in_rev-vdW-DF2": {"copies_by_their_bonds": {"I to 1 Al": 5, "I to 2 Al": 3, "I to 3 Al": 2}}, "search": "The learned potential PET-MAD began 18 scans and 40 guesses with the bonds half made, tried tops in 64 further arrangements of the spectators, and refined the lowest. DFT tried 3 of its lowest paths, and a lower one may exist. Moves between sites, of the spectators too, are taken to be faster than the step.", "known_errors": ["Against 15 barriers of small molecules on Ru, Rh, Ir and NiAl, derived from measurements (three are those of functionals that match molecular beams, one of them RPBE), the mean absolute error was 0.41 eV (46% of the mean size) in rev-vdW-DF2, 0.50 (55%) in r²SCAN+rVV10, 0.35 (39%) in optB88-vdW and 0.16 (18%) in RPBE. On average rev-vdW-DF2 put the 7 from the gas 0.56 eV (77%) too low, the 5 splittings on the surface 0.29 eV (31%) too low and the 3 recombinations 0.28 eV (22%) too high. In rev-vdW-DF2, 29 differences between them of over 0.2 eV (0.87 on average) were 58% off, and 86% had the right sign. So rev-vdW-DF2 missed our pass mark (0.2 eV and 25%, with differences under 50% off and 85% right in sign). RPBE met it. Trends between faces are barely tested. No measured case had a halogen, a precursor or a large ligand, or was on Mo or a silicide.", "In all 26 whole reactions that were checked against tabulated enthalpies (of metal halides, carbonyls and RuO₄), all four methods put the way from the gaseous precursor to the film too far uphill, by a mean 1.6 to 1.9 eV a molecule (47% to 57% of the mean size). Their spread doesn't show this error, and how it's shared among the steps is unknown.", "That check is of clean faces. Among spectators only two values were checked, water's binding among O on Ru and CO's barrier to burning among O on Rh (with 0.44 of a layer, against the measured 0.5), and the mean absolute error was 0.18 eV (20% of the mean size) in rev-vdW-DF2, 0.33 (37%) in r²SCAN+rVV10, 0.18 (21%) in optB88-vdW and 0.27 (30%) in RPBE. These are too few for a pass.", "A lower arrangement may exist. A fragment that is no step's reactant has seldom had such a start.", "Of 161 random states and tops on covered faces, a search twice as long from another seed found one lower by over 0.1 eV for 29 (18%), by 1.12 eV at most, and only a higher one for 25. It found one for 1 of the 2 that had none.", "In 14 random cases with no spin in the narrower cells, VASP's r²SCAN+rVV10 gave the saddles' heights over their two ends within 0.008 eV of this program's on average (1.0% of their mean size), and 0.04 eV at worst."], "outcome": "The top is a saddle that was converged on DFT's forces, with a negative curvature along its mode. DFT relaxations from its two sides gave the structures before and after it. Those could stop at 0.05 eV/Å, so either may be a shelf and no true minimum.", "top_above_the_reactants_eV": {"covered": {"rev-vdW-DF2": 0.72, "r²SCAN+rVV10": 0.82, "optB88-vdW": 0.71, "RPBE": 1.41, "range": "0.70 eV, 77% of their mean size (0.11 eV without RPBE)"}, "clean": {"rev-vdW-DF2": 0.41, "r²SCAN+rVV10": 0.51, "optB88-vdW": 0.42, "RPBE": 0.37}}, "top_above_the_free_molecule_eV": {"covered": {"rev-vdW-DF2": 0.14, "r²SCAN+rVV10": 0.16, "optB88-vdW": 0.01, "RPBE": 1.49, "range": "1.48 eV, 329% of their mean size (0.15 eV without RPBE)", "signs": "too near zero to tell"}, "clean": {"rev-vdW-DF2": -0.92, "r²SCAN+rVV10": -0.94, "optB88-vdW": -0.97, "RPBE": -0.2}}, "rise_of_the_top_from_the_clean_face_eV": {"rev-vdW-DF2": 1.06, "r²SCAN+rVV10": 1.1, "optB88-vdW": 0.98, "RPBE": 1.69, "range": "0.71 eV, 59% of their mean size (0.12 eV without RPBE)", "signs": "agree"}, "rates": {"about": "By transition-state theory, at kT/h over the highest in free energy of the top and the two sides, with no tunnelling, diffusion or count of equivalent paths. Where two fragments meet, a constant is per site, and is to be multiplied by both coverages. The adsorbate's atoms vibrate harmonically on a rigid slab, with imaginary modes and those under 50 cm⁻¹ raised to that, which understates the entropy of what is loosely bound. They leave out the layer's own vibrations and the entropy of its arrangements. The products apart have no energy here, so no rise to them is counted.", "°C": [200, 300, 400], "forward": {"rev-vdW-DF2_zero_point_change_to_the_top_eV": 0.0, "rev-vdW-DF2_prefactor_over_the_top_at_300_°C_per_s": "2.8e+11", "log10_rate_constant_per_s": {"rev-vdW-DF2": [3.7, 5.1, 6.0], "r²SCAN+rVV10": [2.7, 4.2, 5.3], "optB88-vdW": [3.9, 5.2, 6.1], "RPBE": [-3.6, -1.0, 0.9], "range": [7.5, 6.2, 5.2], "range_without_RPBE": [1.2, 1.0, 0.8]}}, "from_the_gas": {"about": "Of an ideal gas that is trapped at every collision, and then either leaves or takes this step, on 15 sites a nm². It assumes a free way to where the path begins, which may be a ready hole in the layer, so the real chance may be orders of magnitude lower.", "collisions_per_site_and_s_at_10_Pa": [8400.0, 7600.0, 7000.0], "log10_chance_per_collision_if_the_way_in_is_free": {"rev-vdW-DF2": [-7.6, -7.2, -6.8], "r²SCAN+rVV10": [-7.8, -7.4, -7.0], "optB88-vdW": [-6.2, -6.0, -5.8], "RPBE": [-21.9, -19.0, -16.9], "range": [15.7, 13.0, 11.1], "range_without_RPBE": [1.6, 1.4, 1.2]}}}, "in_rev-vdW-DF2": {"apart": {"Al(CH3)2Cl*": "it lies clear of the slab; Al to a spectator's I", "Al(CH3)2*": "it lies clear of the slab; Al to a spectator's I (×2)"}, "along_the_path": {"before": {"eV_against_the_top_on_the_structures_mesh": -0.01, "parting_Al1–Cl10_Å": 2.46, "bonded": "Cl to 1 Al; Al to a spectator's I (×2)"}, "top": {"eV_against_the_top_on_the_structures_mesh": 0.0, "parting_Al1–Cl10_Å": 2.71, "bonded": "Cl to 1 Al; Al to a spectator's I (×2)"}, "after": {"eV_against_the_top_on_the_structures_mesh": -0.17, "parting_Al1–Cl10_Å": 3.67, "bonded": "Cl to 2 Al; Al to a spectator's I (×2)"}}, "at_the_top": {"bonds_to_the_slab_Å": {"Cl10–Al(s)": [2.2]}, "own_bonds_Å": {"Al1–C2": 1.96, "Al1–C6": 1.97, "Al1–Cl10": 2.71}, "bader_charge_e": -0.15, "bader_charges_e": {"Al1": 2.15, "C2": -0.72, "C6": -0.71, "Cl10": -0.88}, "work_function_eV": {"the_layer_alone": 4.96, "with_it": 4.88}, "wavenumbers_cm-1": "42 49 70 100 109 138 143 147 166 174 218 280 546 596 640 682 691 704 1171 1179 1385 1388 1394 1401 2918 2930 2997 2999 3008 3020", "to_the_nearest_spectators_Å": ["Al1–I(l) 2.89", "Al1–I(l) 2.90", "H9–I(l) 3.32"], "structure_Å": "Al1 0.00 0.00 3.50; C2 1.45 -0.01 4.81; H3 1.07 -0.41 5.77; H4 1.83 1.01 5.00; H5 2.30 -0.63 4.49; C6 -1.93 -0.04 3.85; H7 -2.23 0.85 4.44; H8 -2.19 -0.94 4.43; H9 -2.54 -0.05 2.93; Cl10 1.84 0.13 1.51; Al(s) 0.84 0.00 -0.45; I(l) -0.20 2.71 2.54; I(l) -0.06 -2.74 2.56; I(l) -4.07 -2.87 2.09"}}, "notes": ["Al(CH3)2Cl* is bound differently on the clean face (Al to 2 Al; Cl to 1 Al), so the two faces' values are of unlike states.", "Al(CH3)2* is bound differently on the clean face (Al to 4 Al and 1 Cu; C to 1 Al), so the two faces' values are of unlike states.", "The two faces' tops are bound in unlike ways, so their difference includes a change of path."], "doubts": ["The barrier to getting through the layer from the gas has no estimate here, and may be what limits this step.", "Some of these results are doubtful; see the notes after them."], "notes_on_the_results": {"doubts": ["On a rigid slab the saddle has no imaginary mode, so its lowest one is left out of the rates.", "The top, with the layer, moves an atom of the slab by about 1.03 Å, so it doesn't simply lie on the face as that was cut."]}, "run_times": ["a search for a fragment's layers with the learned potential PET-MAD (104 atoms): 2,103 s on 16 vCPUs (AMD EPYC).", "anneals by molecular dynamics, and relaxations with a learned potential, and not DFT (98 atoms): 121 s on one shared H100.", "relaxations with a learned potential, and not DFT (98 atoms): 1 s on one shared H100.", "rev-vdW-DF2 relaxation of a slab in our DFT code, 5 runs (98 atoms): 152 to 297 s each on 16 vCPUs (AMD EPYC).", "rev-vdW-DF2 single point on a slab in our DFT code, with a search for lower electronic states, 4 runs (98 to 108 atoms): 47 to 475 s each on 16 vCPUs (AMD EPYC).", "a search for a fragment's poses with the learned potential PET-MAD (98 atoms): 1,244 s on 16 vCPUs (AMD EPYC).", "a search for a step's saddles with the learned potential PET-MAD, 2 runs (98 to 108 atoms): 1,602 to 3,701 s each on 16 vCPUs (AMD EPYC, Intel Xeon).", "a search for a fragment's poses among spectators with the learned potential PET-MAD (108 atoms): 1,180 s on 16 vCPUs (Intel Xeon).", "rev-vdW-DF2 search for a saddle and its ends in our DFT code, with the learned potential PET-MAD choosing the steps (108 atoms): 2,959 s on 16 vCPUs (Intel Xeon).", "r²SCAN+rVV10 single point on a slab in our DFT code, with a search for lower electronic states, 2 runs (98 to 108 atoms): 124 to 175 s each on 16 vCPUs (AMD EPYC).", "optB88-vdW single point on a slab in our DFT code, with a search for lower electronic states, 2 runs (98 to 108 atoms): 54 to 57 s each on 16 vCPUs (AMD EPYC).", "RPBE single point on a slab in our DFT code, with a search for lower electronic states, 2 runs (98 to 108 atoms): 41 to 50 s each on 16 vCPUs (AMD EPYC).", "rev-vdW-DF2 force constants of an adsorbate by finite differences in our DFT code, 2 runs (108 atoms): 1,132 to 1,529 s each on 16 vCPUs (AMD EPYC, Intel Xeon)."]}